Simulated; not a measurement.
{"formula": "CaSn2Se3", "space_group": "P-3m1", "property": "effective masses", "method": {"name": "r²SCAN+rVV10 without spin–orbit coupling or phonons, as the bare bands' conductivity masses, averaged over each edge's carriers at 300 K", "program": "The DFT code and BoltzTraP2 26.3.1", "known_error": "In our tests against HSE06 with spin–orbit coupling, r²SCAN's mean masses were 8% off for the electrons of 12 semiconductors and 13% off for the holes of nine, which were mostly too light."}, "notes": ["A carrier's mass is the harmonic mean over directions.", "The distance to the next band is the least at one k-point, among the states within 0.1 eV of the edge.", "Spin–orbit coupling on its heavy atoms can change the masses markedly."], "caution": "The crystal's structure or ground state is in some doubt; see the notes after the results.", "values": {"electron_mass_mₑ": 0.22, "electron_masses_by_direction_mₑ": {"in the ab plane": 0.19, "along c": 0.33}, "electron_density_of_states_mass_mₑ": 0.2, "effective_density_of_conduction_states_at_300_K_per_cm3": 2.3e+18, "conduction_bottom_at": "Γ", "distance_to_the_next_conduction_band_eV": 0.99, "hole_mass_mₑ": 0.19, "hole_masses_by_direction_mₑ": {"in the ab plane": 0.18, "along c": 0.22}, "hole_density_of_states_mass_mₑ": 0.18, "effective_density_of_valence_states_at_300_K_per_cm3": 1.9e+18, "valence_top_at": "Γ", "distance_to_the_next_valence_band_eV": 1.79}, "structure": {"cell": {"a": 4.227, "c": 10.434}, "sites": [["Ca", "1a", 0, 0, 0], ["Sn", "2d", "1/3", "2/3", 0.333], ["Se", "1b", 0, 0, 0.5], ["Se", "2d", "1/3", "2/3", 0.8387]], "relaxed_in": "r²SCAN+rVV10", "starting_structure": "a calculated one from the Open Quantum Materials Database"}, "ground_state": {"method": "r²SCAN+rVV10", "program": "dft", "energy_above_hull_meV_per_atom": 69, "magnetic_order": "none"}, "notes_on_the_results": {"notes": ["The remaining notes are on the crystal's structure and ground state.", "In r²SCAN+rVV10, a gap as narrow as this crystal's is often half the real one, or less."]}, "run_times": {"this_property": ["r²SCAN+rVV10 single point with band energies, 4 runs (6 atoms, 144 k-points): from 8 s (bands at 47 k-points) to 16 s (bands at 132 k-points) on 4 vCPUs (AMD EPYC), summing to 43 s.", "r²SCAN+rVV10 single point with band energies, 2 runs (6 atoms, 144 k-points, bands at 320 k-points): 6 to 7 s each on 16 vCPUs (AMD EPYC).", "BoltzTraP2, band interpolation and Boltzmann transport (6 atoms, 2 bands, 276 irreducible k-points): 17 s on 4 vCPUs (AMD EPYC).", "Together these used 7.5 vCPU-minutes."]}}